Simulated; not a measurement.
{"formula": "C20H11ClN2O2", "space_group": "P-1", "property": "orbital make-up of the electronic states", "method": {"name": "r²SCAN+rVV10, with Löwdin's projections of the states", "program": "our DFT code", "known_error": "In our tests on 61 crystals, our DFT code and VASP agreed within 0.05 eV on a centre and 1 point on a share nine times in ten, but another choice of orbitals often changes a share by 10 to 60% of itself, and typically moves a centre by 0.1 eV, or by 0.3 for an early metal's d and 0.7 for a metal's p."}, "notes": ["Our DFT code projects the states on free atoms' orbitals, made orthogonal by Löwdin's method, and our own script averages over energy, so counts and shares are approximate.", "A shell's centre is the mean energy of the middle 80% of its filled states, over all its element's atoms, and its marks are the means around their 10% and 90% points. Its count includes its share of the bonds, so a formally empty shell has one too.", "Energies are from the valence-band top, and states are counted down to −12 eV. A shell may have gaps between its marks, so its centre is a mean and needn't be a level. Weight in a distant band can pull a mark far out, and the centre too.", "The shares of the highest filled and the lowest empty state are means over any states that are degenerate with them. Those within 0.3 eV can differ, since a flatter band nearby can outweigh that state.", "The rest of the states lies in shells that aren't named, such as most elements' outer s, or in no orbital, as between the atoms.", "The remaining notes are on the crystal's structure and ground state.", "In a crystal of molecules, the gap in r²SCAN+rVV10 was typically 35 to 45% narrower than by G₀W₀ in our tests."], "caution": "Some of these results are doubtful; see the notes after them.", "values": {"filled_shells": {"C 2p": {"electrons_per_atom": 2.7, "centre_eV": -5.02, "lower_mark_eV": -9.7, "upper_mark_eV": -1.0}, "H 1s": {"electrons_per_atom": 0.7, "centre_eV": -5.84, "lower_mark_eV": -9.9, "upper_mark_eV": -3.5}, "O 2p": {"electrons_per_atom": 4.5, "centre_eV": -3.97, "lower_mark_eV": -8.4, "upper_mark_eV": -0.9}, "N 2p": {"electrons_per_atom": 3.4, "centre_eV": -4.75, "lower_mark_eV": -10.3, "upper_mark_eV": -0.9}, "Cl 3p": {"electrons_per_atom": 5.1, "centre_eV": -3.28, "lower_mark_eV": -6.6, "upper_mark_eV": -1.5}}, "shares_within_0.3_eV_of_the_valence_band_top_percent": {"C 2p": 66, "N 2p": 21, "O 2p": 10, "Cl 3p": 2, "the rest": 1}, "shares_within_0.3_eV_of_the_conduction_band_bottom_percent": {"C 2p": 81, "N 2p": 12, "O 2p": 2, "the rest": 4}, "shares_of_the_highest_filled_state_percent": {"C 2p": 67, "N 2p": 19, "O 2p": 10, "Cl 3p": 3, "the rest": 1}, "shares_of_the_lowest_empty_state_percent": {"C 2p": 80, "N 2p": 12, "O 2p": 3, "the rest": 5}}, "structure": {"cell": {"a": 8.759, "b": 9.143, "c": 10.461, "alpha": 68.07, "beta": 88.58, "gamma": 70.41}, "sites": [["C", "2i", 0.0343, 0.3388, 0.1929], ["C", "2i", 0.0725, 0.28, 0.0868], ["C", "2i", 0.1377, 0.4007, 0.2379], ["C", "2i", 0.145, 0.0361, 0.689], ["C", "2i", 0.1754, 0.0525, 0.8117], ["C", "2i", 0.2174, 0.2784, 0.0293], ["C", "2i", 0.237, 0.8972, 0.6622], ["C", "2i", 0.2819, 0.4018, 0.179], ["C", "2i", 0.306, 0.929, 0.9066], ["C", "2i", 0.3107, 0.6377, 0.2164], ["C", "2i", 0.3213, 0.3376, 0.0765], ["C", "2i", 0.3376, 0.3713, 0.5811], ["C", "2i", 0.3488, 0.849, 0.2931], ["C", "2i", 0.3676, 0.7711, 0.7584], ["C", "2i", 0.402, 0.7911, 0.8794], ["C", "2i", 0.4033, 0.2181, 0.5684], ["C", "2i", 0.4115, 0.6915, 0.2839], ["C", "2i", 0.4293, 0.4186, 0.6564], ["C", "2i", 0.4411, 0.8944, 0.3663], ["C", "2i", 0.4503, 0.6162, 0.7339], ["H", "2i", -0.0107, 0.2369, 0.048], ["H", "2i", 0.0781, 0.6596, 0.7608], ["H", "2i", 0.0974, 0.1603, 0.8311], ["H", "2i", 0.1057, 0.4514, 0.3174], ["H", "2i", 0.2093, 0.8836, 0.568], ["H", "2i", 0.2155, 0.4571, 0.5343], ["H", "2i", 0.227, 0.9322, 0.2439], ["H", "2i", 0.2529, 0.2331, 0.9471], ["H", "2i", 0.3349, 0.9376, 1.003], ["H", "2i", 0.3319, 0.1839, 0.5087], ["H", "2i", 0.3928, 1.0166, 0.3734], ["O", "2i", 0.1715, 0.7227, 0.1608], ["O", "2i", 0.4689, 0.328, 0.0227], ["N", "2i", 0.3605, 0.5681, 0.6729], ["N", "2i", 0.3851, 0.4719, 0.2214], ["Cl", "2i", 0.0078, 0.8029, 0.4374]], "relaxed_in": "r²SCAN+rVV10", "starting_structure": "a measured one from the Crystallography Open Database"}, "ground_state": {"method": "r²SCAN+rVV10", "program": "our DFT code", "energy_above_hull_meV_per_atom": 279, "magnetic_order": "none"}, "notes_on_the_results": {"notes": ["What a shell has below the lowest energy that is counted, as in the 2s bands of N, O and F, is left out, so its count can be short. That limit may run through a band here, so the marks and centres of N 2p may depend on it.", "The remaining notes are on the crystal's structure and ground state.", "Its volume ends 6% smaller than in the measured structure from which it began. The calculation leaves out thermal and zero-point expansion."]}, "run_times": {"this_property": ["Our DFT code, r²SCAN+rVV10 single point with density of states (72 atoms, 36 k-points, 294-point k-mesh for the density of states): 5.3 min on 16 vCPUs (Intel Xeon)."]}}